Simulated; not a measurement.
{"material": "F-43m BN(110) on P-6m2 WN(0001)", "what": "A dielectric film's permittivity, and the inverse capacitance of its ideal interface, calculated in r²SCAN+rVV10", "check_against_measurements": "The interface capacitance from this method failed its check against measurements, so it is only an ideal, abrupt interface's and shouldn't be taken for a real device's. On six measured capacitors it did worse than guessing, being about 60 m²/F too low for two of amorphous Al₂O₃, for which sapphire stood in, and from 7 too low to 9 too high for the others. The permittivities were far better than guessing, but also missed the bars that were set beforehand: the static one through a few crystals with soft modes, and the electronic one narrowly.", "cell": {"method": "Both lattices are from r²SCAN+rVV10 in VASP, and the electrode is strained to fit the film. This is the pair's smallest fit, whose faces needn't be those that would grow. The learned potential PET-MAD, with D3's dispersion, relaxed 32 placings and chose the endings and how the two lie. r²SCAN+rVV10 in our DFT code then relaxed the stack to 0.01 eV/Å, within any symmetry that it nearly had, and with the electrode's last 3 Å held where that potential left it. The DFT runs have no spin. It wasn't searched for unstable modes, and nothing tests whether the two would react.", "film": {"bulk_lattice_lengths_A": [3.611, 3.611, 3.611], "atoms": 136, "thickness_between_outer_atoms_A": 20.4, "plane_at_the_interface_before_relaxing": "4 B and 4 N"}, "electrode": {"bulk_lattice_lengths_A": [2.845, 2.845, 2.888], "atoms": 40, "thickness_between_outer_atoms_A": 9.7, "plane_at_the_interface_before_relaxing": "5 W", "strain_in_the_plane": "+3.6% and +1.5%"}, "shortest_distance_across": "2.04 Å, from the electrode's W to the film's N"}, "definitions": "The permittivity is along the film's normal. For a film of thickness t, 1/C per area is t/(ε ε₀) plus this one interface's inverse capacitance, and a capacitor's other interface adds its own. t counts from where the film would begin if all its atoms had the density of its middle, and each Å by which that plane is moved into the film adds 11.29/ε m²/F. A negative value only means that the film acts thinner than t. The added oxide thickness is the same quantity in Å of SiO₂. The electrode's imperfect screening is included. A small part of that, the Fermi level's rise within its bands, was worked out from its levels outside the program. Here t counts from 1.22 Å above the electrode's highest atom. Our DFT code's own output counts t from the input's dielectric_boundary, midway between the two sides, and lacks that small part, so it prints another value.", "with_relaxed_ions": {"method": "r²SCAN+rVV10, on 6×4 k-points with 0.15 eV of Gaussian smearing. A charged sheet over the film draws in 3×10¹² electrons per cm², and the values come from a straight line through the potential's change in the film. The ions relax in its field, at 0 K, with the film free along its normal and in shear but clamped in its plane. Constant forces cancel those that the first relaxation left.", "program": "Our DFT code (PAW, 500 eV)", "known_error": "The permittivity was a median of 4% from measurements at room temperature, on 39 crystals, but four of the five measured above 30 came out 18 to 110% too high. The inverse capacitance failed its check, and in trials on about 40 stacks a thicker film, a tighter relaxation or an electrode's finer k-mesh moved it by up to 0.8 m²/F, but for one that then fell into another structure.", "errors_from_the_lines_bend_and_any_leak_alone": {"permittivity": 0.03, "inverse_capacitance_m2_per_F": 0.07}, "static_permittivity": 7.13, "inverse_interface_capacitance_m2_per_F": -1.0, "added_oxide_thickness_A": -0.3}, "with_frozen_ions": {"method": "r²SCAN+rVV10, on 6×4 k-points with 0.15 eV of Gaussian smearing. A charged sheet over the film draws in 3×10¹² electrons per cm², and the values come from a straight line through the potential's change in the film. The ions are frozen.", "program": "Our DFT code (PAW, 500 eV)", "known_error": "The permittivity was 5% too high on average, against 36 measured crystals. This inverse capacitance wasn't compared with measurements. A k-mesh twice as fine moved it by up to 0.3 m²/F on ten electrodes. VASP repeated it within 0.5 on five of the six stacks that had a value in both codes.", "errors_from_the_lines_bend_and_any_leak_alone": {"permittivity": 0.02, "inverse_capacitance_m2_per_F": 0.1}, "electronic_permittivity": 4.47, "inverse_interface_capacitance_m2_per_F": -1.1, "added_oxide_thickness_A": -0.4}, "bulk_crystal": {"method": "The dielectric response of the film's bulk crystal in r²SCAN+rVV10, along the film's normal, at 0 K and in a fixed cell", "program": "our DFT code", "known_error": "Against measurements, the electronic value was 5% too high on average (41 crystals). The static one was a median of 5% off (43), but up to 60% too high where a mode is soft, and over three times too high in rutile.", "pressure_at_this_lattice_GPa": -1.2, "static_permittivity": 6.94, "electronic_permittivity": 4.47}, "structure": {"about": "As relaxed above. The first 136 atoms are the film's.", "cell_in_the_plane_A": [[-5.106, 0.0], [-2.553, -7.221]], "symbols": "B N B N B N B N B N B N B N B N B N B N B N B N B N B N B N B N B N B N B N B N B N B N B N B N B N B N B N B N B N B N B N B N B N B N B N B N B N B N B N B N B N B N B N B N B N B N B N B N B N B N B N B N B N B N B N B N B N B N B N B N B N B N B N B N B N B N B N B N N W N W N W N W N W N W N W N W N W N W N W N W N W N W N W N W N W N W N W N W", "positions_A": "-5.11 -3.84 37.73; -3.83 -0.89 37.94; -3.83 -1.86 36.72; -5.11 -2.73 36.70; -5.11 -0.05 35.38; -3.83 -0.95 35.39; -3.83 -1.85 34.12; -5.11 -2.75 34.12; -5.11 -0.04 32.84; -3.83 -0.94 32.84; -3.83 -1.85 31.56; -5.11 -2.75 31.56; -5.11 -0.04 30.29; -3.83 -0.94 30.29; -3.83 -1.85 29.01; -5.11 -2.75 29.01; -5.11 -3.65 27.74; -3.83 -0.94 27.74; -3.83 -1.85 26.46; -5.11 -2.75 26.46; -5.11 -0.04 25.19; -3.83 -0.94 25.19; -3.83 -1.85 23.91; -5.11 -2.75 23.91; -5.11 -3.65 22.64; -3.83 -0.94 22.64; -3.83 -1.85 21.37; -5.11 -2.75 21.36; -5.11 -3.66 20.09; -3.83 -0.95 20.10; -3.83 -1.88 18.83; -5.12 -2.75 18.80; -5.08 -3.69 17.57; -3.84 -0.99 17.61; -2.56 -3.84 37.73; -1.28 -0.89 37.94; -1.28 -1.86 36.72; -2.56 -2.73 36.70; -2.56 -0.05 35.38; -1.28 -0.95 35.39; -1.28 -1.85 34.12; -2.56 -2.75 34.12; -2.56 -0.04 32.84; -1.28 -0.94 32.84; -1.28 -1.85 31.56; -2.56 -2.75 31.56; -2.56 -0.04 30.29; -1.28 -0.94 30.29; -1.28 -1.85 29.01; -2.56 -2.75 29.01; -2.56 -3.65 27.74; -1.28 -0.94 27.74; -1.28 -1.85 26.46; -2.56 -2.75 26.46; -2.56 -0.04 25.19; -1.28 -0.94 25.19; -1.28 -1.85 23.91; -2.56 -2.75 23.91; -2.56 -3.65 22.64; -1.28 -0.94 22.64; -1.28 -1.85 21.36; -2.56 -2.75 21.36; -2.55 -3.66 20.09; -1.28 -0.94 20.09; -1.28 -1.85 18.79; -2.55 -2.75 18.80; -2.57 -3.70 17.58; -1.29 -0.85 17.61; -2.56 -0.23 37.73; -3.83 -4.50 37.94; -3.83 -5.47 36.72; -5.11 -6.34 36.70; -5.11 -3.66 35.38; -3.83 -4.56 35.39; -3.83 -5.46 34.12; -5.11 -6.36 34.12; -5.11 -3.65 32.84; -3.83 -4.55 32.84; -3.83 -5.46 31.56; -5.11 -6.36 31.56; -5.11 -3.65 30.29; -3.83 -4.55 30.29; -3.83 -5.46 29.01; -5.11 -6.36 29.01; -2.56 -0.04 27.74; -3.83 -4.55 27.74; -3.83 -5.46 26.46; -5.11 -6.36 26.46; -5.11 -3.65 25.19; -3.83 -4.55 25.19; -3.83 -5.46 23.91; -5.11 -6.36 23.91; -2.56 -0.04 22.64; -3.83 -4.55 22.64; -3.83 -5.46 21.36; -5.11 -6.36 21.36; -2.56 -0.04 20.09; -3.83 -4.56 20.09; -3.83 -5.48 18.81; -5.12 -6.34 18.81; -2.61 -0.07 17.58; -3.82 -4.54 17.61; -5.11 -0.23 37.73; -6.39 -4.50 37.94; -6.39 -5.47 36.72; -2.56 -6.34 36.70; -2.56 -3.66 35.38; -6.39 -4.56 35.39; -6.39 -5.46 34.12; -2.56 -6.36 34.12; -2.56 -3.65 32.84; -6.39 -4.55 32.84; -6.39 -5.46 31.56; -2.56 -6.36 31.56; -2.56 -3.65 30.29; -6.39 -4.55 30.29; -6.39 -5.46 29.01; -2.56 -6.36 29.01; -5.11 -0.04 27.74; -6.39 -4.55 27.74; -6.39 -5.46 26.46; -2.56 -6.36 26.46; -2.56 -3.65 25.19; -6.39 -4.55 25.19; -6.39 -5.46 23.91; -2.56 -6.36 23.91; -5.11 -0.04 22.64; -6.39 -4.56 22.64; -6.39 -5.46 21.36; -2.56 -6.36 21.36; -5.11 -0.05 20.09; -6.39 -4.55 20.08; -6.39 -5.46 18.82; -2.54 -6.34 18.81; -5.07 -0.08 17.59; -6.38 -4.55 17.50; -2.91 -0.39 6.00; -1.23 -0.40 7.09; -2.99 -0.40 8.65; -1.29 -0.41 9.99; -2.98 -0.39 11.38; -1.29 -0.39 12.81; -3.00 -0.40 14.19; -1.29 -0.42 15.62; -5.46 -1.84 6.00; -3.79 -1.84 7.09; -5.54 -1.85 8.65; -3.85 -1.84 9.98; -5.54 -1.85 11.38; -3.85 -1.83 12.79; -5.53 -1.84 14.18; -3.88 -1.85 15.64; -5.46 -4.73 6.00; -3.79 -4.73 7.09; -5.54 -4.73 8.65; -3.86 -4.73 9.98; -5.55 -4.73 11.40; -3.82 -4.73 12.75; -5.47 -4.77 14.17; -3.85 -4.73 15.56; -2.91 -3.28 6.00; -1.23 -3.28 7.09; -2.99 -3.29 8.65; -1.28 -3.29 9.98; -2.96 -3.28 11.38; -1.31 -3.30 12.84; -3.03 -3.28 14.14; -1.22 -3.32 15.59; -2.91 -6.17 6.00; -6.34 -6.17 7.09; -2.99 -6.18 8.65; -6.39 -6.17 9.99; -2.97 -6.18 11.38; -6.41 -6.19 12.85; -3.00 -6.17 14.18; -6.33 -6.12 15.69"}, "run_times": ["structure search with the learned potential PET-MAD and D3 (176 atoms): 420 s on 16 vCPUs (Intel Xeon).", "r²SCAN+rVV10 relaxation of the stack in our DFT code (176 atoms): 229 s on 32 vCPUs (AMD EPYC).", "r²SCAN+rVV10 gating of the stack with frozen ions in our DFT code (176 atoms): 737 s on 16 vCPUs (AMD EPYC).", "r²SCAN+rVV10 gating of the stack with relaxed ions in our DFT code (176 atoms): 1,846 s on 32 vCPUs (AMD EPYC).", "r²SCAN+rVV10 dielectric response of the bulk crystal in our DFT code (2 atoms): 13 s on 16 vCPUs (AMD EPYC)."]}